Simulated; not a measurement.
{"formula": "Sr2AgAu4Zn3", "space_group": "P-4m2", "property": "relaxed structure and formation energy", "method": {"name": "r²SCAN", "program": "dft", "known_error": "On alloys and other crystals with few anions or none in our tests, it missed measured formation enthalpies by 0.05 eV per atom and volumes by 1.5% on average. Its competing phases and elements may have used any of our builds. Put on one zero, their energies agreed within 0.13 meV per atom in nine of ten, but about one magnetic run in fifty ended in another state."}, "notes": ["A learned potential took the relaxation's first steps, and DFT finished it. No distortion of lower symmetry was looked for, except any that an order of spins or orbitals brings, so the crystal may be unstable against one.", "The values with spin–orbit coupling rest on a further run, with no atom moved. All the others leave it out.", "The hull is built from a list of measured and predicted phases of these elements, in the same method. Most of those were relaxed by a learned potential and then loosely by DFT, which in a few left the potential's cell as it was.", "In our tests the cohesive energies of 22 transition metals missed by 0.4 eV per atom on average, and a compound carries its elements' errors in proportion.", "The states at the Fermi level are averaged over about 0.1 eV.", "A label such as Au1 counts that element's sites, in the structure's order.", "The formation energy is relative to fcc Sr (ferromagnetic in r²SCAN, unlike the real metal; the moments lower that metal by about 8 meV per Sr atom), fcc Ag, fcc Au and hcp Zn.", "Our list of phases has no other structure of this formula, so none was compared."], "structure": {"cell": {"a": 4.558, "c": 10.467}, "sites": [["Sr", "2g", 0, 0.5, 0.254], ["Ag", "1a", 0, 0, 0], ["Au", "1c", 0.5, 0.5, 0.5], ["Au", "1d", 0, 0, 0.5], ["Au", "2g", 0, 0.5, 0.8581], ["Zn", "1b", 0.5, 0.5, 0], ["Zn", "2g", 0, 0.5, 0.6177]], "relaxed_in": "r²SCAN", "before_relaxation": {"source": "a calculated one from the Alexandria database", "space_group": "P-4m2", "cell": {"a": 4.569, "c": 10.789}, "sites": [["Sr", "2g", 0, 0.5, 0.2522], ["Ag", "1a", 0, 0, 0], ["Au", "1c", 0.5, 0.5, 0.5], ["Au", "1d", 0, 0, 0.5], ["Au", "2g", 0, 0.5, 0.8568], ["Zn", "1b", 0.5, 0.5, 0], ["Zn", "2g", 0, 0.5, 0.6216]]}}, "values": {"formation_energy_eV_per_atom": -0.506, "energy_above_hull_meV_per_atom": 32, "cohesive_energy_eV_per_atom": 2.96, "band_gap_eV": 0.0, "states_at_fermi_level_per_eV_per_atom": 0.43, "unenhanced_sommerfeld_coefficient_mJ_per_K2_per_mol_of_atoms": 1.0, "density_g_per_cm3": 9.68, "volume_Å3_per_atom": 21.74, "magnetic_order": "none", "formation_energy_with_spin_orbit_eV_per_atom": -0.512, "band_gap_with_spin_orbit_eV": 0.0, "states_at_fermi_level_with_spin_orbit_per_eV_per_atom": 0.43, "dimensions_of_bonding": 3, "is_polar": false, "nearest_neighbours_Å": {"Au–Zn": 2.52, "Ag–Au": 2.72, "Sr–Au": 3.43}, "neighbours": {"Sr": "8 Au (4 at 3.43 and 4 at 3.44 Å), 6 Zn (4 at 3.49 and 2 at 3.50 Å) and 2 Ag at 3.50 Å", "Ag": "4 Au at 2.72 Å, 4 Zn at 3.22 Å and 4 Sr at 3.50 Å [distorted cuboctahedron]", "Au1 and Au2": "4 Zn at 2.59 Å, 4 Au at 3.22 Å and 4 Sr at 3.44 Å", "Au3": "3 Zn (1 at 2.52 and 2 at 2.72 Å), 2 Ag at 2.72 Å and 4 Sr at 3.43 Å", "Zn1": "4 Au at 2.72 Å, 4 Ag at 3.22 Å and 4 Sr at 3.50 Å [distorted cuboctahedron]", "Zn2": "5 Au (1 at 2.52 and 4 at 2.59 Å) and 4 Sr at 3.49 Å"}, "lowest_mixture_of_other_formulas": [{"formula": "SrAu2Zn2", "space_group": "I4/mmm", "share_of_atoms": 0.75, "formation_energy_eV_per_atom": -0.558, "structure_is_from": "OQMD"}, {"formula": "SrAu2", "space_group": "Imma", "share_of_atoms": 0.15, "formation_energy_eV_per_atom": -0.793, "structure_is_from": "the Materials Project"}, {"formula": "Ag", "share_of_atoms": 0.1}], "energy_above_that_mixture_meV_per_atom": 32}, "notes_on_the_results": {"notes": ["No lower state came from starting with parallel spins."]}, "run_times": {"relaxation_and_ground_state": ["The learned potential PET-MAD, first guess at the structure, which DFT may not use (10 atoms): 14 s on 4 vCPUs (AMD EPYC).", "r²SCAN single point, 5 runs (10 atoms): from 15 s (144 k-points, light settings) to 25 s (384 k-points) on 4 vCPUs, summing to 99 s.", "r²SCAN relaxation (10 atoms, 196 k-points, 7 steps): 21 s on 16 vCPUs (AMD EPYC).", "r²SCAN single point with band energies (10 atoms, 196 k-points, bands at 121 k-points): 26 s on 16 vCPUs (AMD EPYC).", "r²SCAN single point with density of states (10 atoms, 147 k-points, 1,176-point k-mesh for the density of states): 18 s on 16 vCPUs (AMD EPYC).", "r²SCAN+SOC single point with density of states (10 atoms, 147 k-points, 1,176-point k-mesh for the density of states): 57 s on 16 vCPUs (AMD EPYC).", "Together these used 40 vCPU-minutes."]}}